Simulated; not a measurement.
{"formula": "Ru2TiGe", "space_group": "Fm-3m", "property": "a structure, formation energy and energy above competing phases from up to four learned potentials", "method": {"name": "a look by learned potentials, starting from the crystal as relaxed in r²SCAN", "program": "UPET 0.3.1; MACE 0.3.16; ASE 3.30", "run_in": "the learned potential PET-MAD", "as_run": ["Learned potentials relaxed the crystal again, with its symmetry kept, so the structure and all values here come from their relaxations and not from DFT's. They give no moments and no gap. This is PET-MAD's structure."], "in_general": "Up to four learned potentials, and not DFT, relax the crystal, its elements and its likeliest competing phases: PET-MAD 1.6 and PET-OMATPES, which learned r²SCAN, and PET-OMat and MACE-MPA-0, which learned PBE. The first that suits it gives the values. None has dispersion or tells magnetic orders apart. For nine in ten dense, nonmagnetic crystals, volume was within 1% of r²SCAN's, and energy above competing phases within 25 meV per atom. ASE relaxes each structure, and our own scripts compare their energies. A gas is taken as a solid, with a fixed correction to r²SCAN's gas in the potentials that learned that functional."}, "notes": ["potential | learned from | space group | volume (Å³ per atom) | formation energy (eV per atom) | height above the lowest mixture (meV per atom)", "Fixed settings of the potentials' relaxations of a crystal and its competing phases, unless a run says otherwise: BFGS moves the atoms and the cell together, in steps of up to 0.15 Å, until the forces are under 0.003 eV/Å or ten energies in a row lie within 0.04 meV per atom. It stops after 300 steps, or fewer in a cell of over 20 atoms, and has then settled only if its energy moved by under 2 meV per atom in the last fifth of those steps."], "structure": {"cell": {"a": 6.039}, "sites": [["Ru", "8c", 0.25, 0.25, 0.25], ["Ti", "4a", 0, 0, 0], ["Ge", "4b", 0.5, 0.5, 0.5]], "relaxed_in": "r²SCAN", "starting_structure": "a calculated one from the Materials Cloud three-dimensional crystals database, as copied in the data set Massive Atomic Diversity"}, "values": {"volume_in_a_learned_potential_at_its_own_relaxed_structure_in_Å³_per_atom": 13.83, "formation_energy_in_a_learned_potential_at_its_own_relaxed_structures_in_eV_per_atom": -0.786, "energy_above_competing_phases_in_a_learned_potential_at_its_own_relaxed_structures_in_meV_per_atom": -226}, "notes_on_the_results": {"notes": ["Learned potentials relaxed the crystal again, with its symmetry kept, so the structure and all values here come from their relaxations and not from DFT's. They give no moments and no gap. This is PET-MAD's structure.", "Relaxed Ru₂TiGe: space group Fm-3m, 4 atoms in the primitive cell, 13.83 Å³ per atom, 9.69 g/cm³", "{\"group\": \"Fm-3m\", \"cell\": {\"a\": 6.048}, \"sites\": [[\"Ru\", \"8c\", 0.25, 0.25, 0.25], [\"Ti\", \"4a\", 0, 0, 0], [\"Ge\", \"4b\", 0.5, 0.5, 0.5]]}", "Neighbours: Ru has 4 Ge at 2.62 Å, 4 Ti at 2.62 Å and 6 Ru at 3.02 Å. Ti has 8 Ru at 2.62 Å and 6 Ge at 3.02 Å. Ge has 8 Ru at 2.62 Å and 6 Ti at 3.02 Å.", "PET-MAD | r²SCAN | Fm-3m | 13.83 | −0.786 | −226", "PET-OMATPES | r²SCAN | Fm-3m | 13.81 | −0.761 | −195", "PET-OMat | PBE | Fm-3m | 14.04 | −0.684 | −185", "MACE-MPA-0 | PBE | Fm-3m | 14.00 | −0.697 | −169", "Each potential's energies are on its own scale. It relaxed the elements too, and the listed phases that were likeliest to compete: 5 compounds of other formulas. In PET-MAD the energy above these competing phases is −226 meV per atom, which is the height above the mixture.", "In PET-MAD, the lowest mixture is 50% TiRu (from the Materials Project, space group Pm-3m), 42% Ru₂Ge₃ (from the Materials Project, space group Pbcn) and 8% elemental Ru (space group P6_3/mmc), by atoms. In PET-OMATPES and MACE-MPA-0, it is 50% RuGe (from the Materials Project, space group P2_13) and 50% TiRu (from the Materials Project, space group Pm-3m), by atoms. In PET-OMat, it is 50% TiRu (from the Materials Project, space group Pm-3m), 42% Ru₂Ge₃ (from the Materials Project, space group Pcca, relaxed from Pbcn) and 8% elemental Ru (space group P6_3/mmc), by atoms.", "Relaxing the crystal took 2 steps in PET-MAD, 2 steps in PET-OMATPES (from PET-MAD's result), 3 steps in PET-OMat and 3 steps in MACE-MPA-0."]}, "run_times": {"this_calculation": ["The learned potentials MACE-MPA-0, PET-MAD, PET-OMat and PET-OMATPES, relaxation in each, 11 runs: from 15 s (2 atoms) to 77 s (40 atoms) on 4 vCPUs, summing to 5.9 min."]}}